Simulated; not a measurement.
{"material": "AlN with Mg on 12.5% of the cation sites and Zr on 12.5% of the cation sites, stress-free", "series": ["AlN with 6 Mg on cation sites and 6 X on cation sites, in a cell of 48 formula units, stress-free: the element X changes", "AlN with n Mg on cation sites and n Zr on cation sites, in a cell of 48 formula units, stress-free: the number n changes", "AlN with 6 X on cation sites and 6 Zr on cation sites, in a cell of 48 formula units, stress-free: the element X changes", "AlN with 6 Mg on cation sites and 6 Zr on cation sites, in a cell of 48 formula units, stress-free: the dopants' arrangement changes"], "method": "Plane-wave PAW DFT in our DFT code, with static nuclei, in a neutral periodic cell of 48 formula units, Al36Mg6Zr6N48. Structures were searched with the learned potential PET-MAD, which also proposed the steps, and relaxed on r²SCAN+rVV10's forces at the k-point (¼, ¼, ¼). Values in r²SCAN, PBEsol and LDA are each relaxed again in that functional, on its own lattice, and HSE06's are single points on the r²SCAN+rVV10 structures. Energies, gaps and charges are taken on four k-points that include Γ, after a search for lower electronic states, which also tries spin in the main method, and in the others if the gap is narrow. A gap is between the last filled and the first empty level there, a defect's included. The smooth cutoff is centred at 570 eV, or 510 eV in HSE06. The cell's size and c/a are free, and it keeps its hexagonal shape. The cations are in one fixed quasi-random arrangement. Coordinations are Hoppe's effective ones, with their weighted bond lengths. The dopants' and vacancies' sites aren't searched again in the reversed state, so it can differ in energy. Uniform reversal is a climbing elastic band on which the columns of atoms along c are held in step. The atoms are otherwise free. A barrier is its top over the starting state. That top wasn't tested for a second unstable direction, so a lower way may lie beside it. The polarisation is half the charge that a reversal moves along c, by Berry phases. Those phases, and the images' and the reversed state's energies, are at (¼, ¼, ¼). The steepest slope is the field along c at which the band's own path would run downhill throughout. Nothing is relaxed in a field, so it only estimates the intrinsic coercive field. Real films switch by nuclei and moving walls, at lower fields. The free path holds no atoms, and its barrier depends on the cell's size. It was searched with PET-MAD, on which its way between the saddles rests. The other methods have only the saddle that is highest in the main one.", "known_errors": ["The checks against measurements give mean differences, for r²SCAN+rVV10 unless another method is named. Our marks were set beforehand. A value's is in brackets, and changes between compositions or stresses have to be within 50% of their size, with 80% going the right way.", "The polarisation, against the remanent one of AlScN, AlBN, AlYN, AlGdN, GaScN and ZnMgO films: 7% off on 15 values (mark 10%); the changes are 37% off; 6 of 6 go the right way. This met our marks.", "The steepest slope of a uniform reversal's energy against its polarisation, in stress-free cells, against alloy films' coercive fields: 4.0 times as large on 9 values (mark 50%). This missed our marks. In clamped AlScN it's 6 times. Films switch by nuclei and moving walls.", "That slope's relative changes, against those of coercive fields: the changes are 39% off; 12 of 14 go the right way. This met our marks.", "Barriers have no measured values. Other dopants weren't checked, nor the effects of vacancies.", "VASP's r²SCAN+rVV10 differs by 1% on 6 barriers (of 228 meV per formula unit on average).", "In undoped crystals, on 24 barriers (of 409 meV per formula unit on average), the differences from the RPA are 3% for r²SCAN+rVV10, 4% for r²SCAN, 8% for PBEsol, 4% for LDA and 2% for HSE06.", "The free path is searched twice, the second time harder, and the lower sound one is kept. ", "Our DFT code warns that the Berry phases' mesh is coarse, but 2×2×4 k-points changed 7 polarisations by 0.2% at most.", "Another quasi-random arrangement of the dopants changed 12 uniform barriers by 4% on average, and 19 meV per formula unit at most."], "starting_state": {"r²SCAN+rVV10": {"a_A": 3.215, "c_A": 5.002, "c_over_a": 1.556, "mean_u": 0.3905, "least_and_most_buckling_of_a_column_A": [0.3, 0.65], "volume_per_cation_site_A3": 22.38, "by_element": {"Al": {"coordination": 3.9, "bond_A": 1.899, "bader_charge_e": 2.5}, "Zr": {"coordination": 4.0, "bond_A": 2.06, "bader_charge_e": 2.29}, "Mg": {"coordination": 3.9, "bond_A": 2.058, "bader_charge_e": 1.7}, "N": {"coordination": 3.8, "bond_A": 1.927, "bader_charge_e": -2.37}}}, "gap_eV": {"r²SCAN+rVV10": 2.22, "HSE06": 3.01}}, "uniform_reversal": {"by the layered hexagonal structure": {"motion": "Each buckled layer flattens, and buckles the other way.", "barrier_meV_per_formula_unit": {"r²SCAN+rVV10": 121.2, "r²SCAN": 130.0, "PBEsol": 91.6, "LDA": 87.9, "HSE06": 117.6}, "polarisation_uC_per_cm2": {"r²SCAN+rVV10": 117.6, "r²SCAN": 117.9, "PBEsol": 116.1, "LDA": 117.1}, "steepest_slope_as_a_field_there_and_back_MV_per_cm": {"r²SCAN+rVV10": [17.3, 17.3], "r²SCAN": [18.2, 18.4], "PBEsol": [13.9, 14.1], "LDA": [13.9, 14.0]}, "reversed_state's_energy_meV_per_formula_unit": {"r²SCAN+rVV10": -6.3, "r²SCAN": -6.1, "PBEsol": -6.3, "LDA": -6.7}, "r²SCAN+rVV10": {"anions'_mean_travel_against_the_cations_A": 1.097, "effective_charge_of_an_anion_over_that_travel_e": -2.99, "images": {"charge_switched_uC_per_cm2": [0.0, 8.5, 20.0, 36.3, 58.9, 88.4, 113.9, 140.1, 172.0, 196.5, 214.4, 226.8, 235.2], "energy_meV_per_formula_unit": [0.0, 9.3, 35.2, 72.7, 107.5, 121.1, 117.6, 117.3, 105.7, 71.8, 31.8, 3.2, -6.3], "largest_force_left_eV_per_A": 0.04}}, "top": {"r²SCAN+rVV10": {"a_A": 3.362, "c_A": 4.35, "c_over_a": 1.294, "mean_u": 0.4743, "least_and_most_buckling_of_a_column_A": [0.05, 0.14], "volume_per_cation_site_A3": 21.29, "by_element": {"Al": {"coordination": 4.2, "bond_A": 1.941, "bader_charge_e": 2.51}, "Zr": {"coordination": 4.6, "bond_A": 2.093, "bader_charge_e": 2.31}, "Mg": {"coordination": 4.7, "bond_A": 2.093, "bader_charge_e": 1.7}, "N": {"coordination": 4.2, "bond_A": 1.971, "bader_charge_e": -2.39}}}, "gap_eV": {"r²SCAN+rVV10": 1.82, "HSE06": 2.57}}}}, "lowest_free_path_found": {"search": "PET-MAD relaxed 10 paths, towards 1 reversed state. The one that was kept, by its r²SCAN+rVV10 top, began as the route by the layered hexagonal structure, taken by single columns. It has 17 high summits in PET-MAD, of which r²SCAN+rVV10 refined 1.", "barrier_meV_per_formula_unit": {"r²SCAN+rVV10": 65.8, "r²SCAN": 62.7, "PBEsol": 63.1, "LDA": 66.1, "HSE06": 62.5}, "r²SCAN+rVV10": {"barrier_eV_per_cell": 3.16, "barrier_over_the_lowest_uniform_one": 0.54, "columns_at_the_top": {"under a fifth of the way": 14, "on their way": 1, "over four fifths of the way": 9}}, "top": {"r²SCAN+rVV10": {"a_A": 3.221, "c_A": 5.066, "c_over_a": 1.573, "mean_u": 0.4757, "least_and_most_buckling_of_a_column_A": [-0.69, 0.64], "volume_per_cation_site_A3": 22.76, "by_element": {"Al": {"coordination": 3.9, "bond_A": 1.893, "bader_charge_e": 2.5}, "Zr": {"coordination": 4.0, "bond_A": 2.058, "bader_charge_e": 2.29}, "Mg": {"coordination": 3.9, "bond_A": 2.067, "bader_charge_e": 1.7}, "N": {"coordination": 3.8, "bond_A": 1.923, "bader_charge_e": -2.37}}}, "gap_eV": {"r²SCAN+rVV10": 2.54, "HSE06": 3.29}}}, "changes": {"from": "AlN, stress-free", "the barrier to uniform reversal by the layered hexagonal structure, in meV per formula unit": {"r²SCAN+rVV10": -105.0, "r²SCAN": -104.8, "PBEsol": -102.9, "LDA": -106.2, "HSE06": -106.0, "methods_agree_on_the_sign": "yes"}, "the barrier on the lowest free path found, in meV per formula unit": {"r²SCAN+rVV10": -29.2, "r²SCAN": -28.7, "PBEsol": -29.4, "LDA": -29.9, "HSE06": -29.5, "methods_agree_on_the_sign": "yes"}, "the polarisation that reverses by the layered hexagonal structure, in μC/cm²": {"r²SCAN+rVV10": -17.4, "r²SCAN": -16.8, "PBEsol": -17.7, "LDA": -18.9, "methods_agree_on_the_sign": "yes"}}, "r²SCAN+rVV10_structure_at_the_top_by_the_layered_hexagonal_structure": {"cell_A": [[10.086, 0.0, 0.0], [0.0, 11.647, 0.0], [0.0, 0.0, 8.701]], "fractional_positions": {"Al": "0.9967 0.0042 0.9783; 0.1591 0.2475 0.9761; 0.0011 0.1633 0.2312; 0.1625 0.4110 0.2157; 0.9946 0.0005 0.4801; 0.1600 0.2493 0.4835; 0.9981 0.1661 0.7275; 0.1576 0.4116 0.7435; 0.9983 0.5014 0.9697; 0.0005 0.6695 0.2400; 0.1655 0.9270 0.2443; 0.9970 0.4989 0.4897; 0.1598 0.7561 0.4902; 0.9934 0.6652 0.7186; 0.1652 0.9259 0.7137; 0.3282 0.1683 0.2360; 0.5020 0.4082 0.2314; 0.5051 0.2447 0.4884; 0.3330 0.4960 0.9732; 0.5040 0.7536 0.9568; 0.4998 0.9258 0.2215; 0.5058 0.7581 0.5030; 0.5007 0.9223 0.7394; 0.8366 0.2439 0.9681; 0.6696 0.1587 0.2350; 0.6695 0.9941 0.4775; 0.8334 0.2442 0.4901; 0.6720 0.1590 0.7247; 0.8365 0.4130 0.7333; 0.6675 0.5023 0.9579; 0.8362 0.7535 0.9693; 0.8379 0.9216 0.2263; 0.6718 0.5001 0.5015; 0.8356 0.7558 0.4890; 0.6742 0.6708 0.7328; 0.8353 0.9202 0.7328", "Zr": "0.1570 0.7583 0.9608; 0.5014 0.2476 0.9681; 0.3334 0.6691 0.2246; 0.3288 0.4899 0.4891; 0.8351 0.4111 0.2239; 0.6699 0.6711 0.2255", "Mg": "0.3304 0.0021 0.9769; 0.3392 0.0011 0.4790; 0.3268 0.1640 0.7210; 0.5060 0.4144 0.7277; 0.3346 0.6685 0.7277; 0.6722 0.9942 0.9802", "N": "0.0007 0.0032 0.2177; 0.1576 0.2501 0.2135; 0.9967 0.1656 0.4664; 0.1485 0.4122 0.4575; 0.9963 0.0045 0.7127; 0.1495 0.2558 0.7175; 0.9971 0.1664 0.9644; 0.1610 0.4180 0.9731; 0.0079 0.5088 0.2118; 0.1562 0.7582 0.2207; 0.9973 0.6635 0.4717; 0.1520 0.9142 0.4695; 0.9984 0.4995 0.7196; 0.1518 0.7544 0.7122; 0.9855 0.6601 0.9592; 0.1524 0.9258 0.9595; 0.3301 0.0033 0.2221; 0.5068 0.2460 0.2223; 0.3305 0.1872 0.4589; 0.5164 0.4137 0.4627; 0.3336 0.9886 0.7144; 0.5138 0.2417 0.7123; 0.3207 0.1767 0.9734; 0.5021 0.4274 0.9704; 0.3333 0.4866 0.2112; 0.5010 0.7609 0.2087; 0.3338 0.6740 0.4718; 0.5135 0.9100 0.4590; 0.3196 0.4902 0.7229; 0.5143 0.7534 0.7229; 0.3401 0.6625 0.9687; 0.5006 0.9094 0.9708; 0.6717 0.9985 0.2249; 0.8346 0.2379 0.2143; 0.6722 0.1634 0.4671; 0.8334 0.4156 0.4735; 0.6711 0.9971 0.7080; 0.8342 0.2498 0.7162; 0.6810 0.1658 0.9632; 0.8353 0.4135 0.9619; 0.6579 0.4951 0.2075; 0.8467 0.7561 0.2159; 0.6698 0.6650 0.4739; 0.8364 0.9147 0.4643; 0.6819 0.5069 0.7241; 0.8351 0.7529 0.7147; 0.6722 0.6682 0.9623; 0.8475 0.9105 0.9659"}}, "run_times": ["one route's r²SCAN+rVV10 relaxations and elastic bands in our DFT code, with starts and steps from PET-MAD (96 atoms): 1,036 s on 8 vCPUs (AMD EPYC).", "a search for paths with PET-MAD, and its r²SCAN+rVV10 saddles in our DFT code, 2 runs (96 atoms): 3,195 to 6,575 s each on 16 vCPUs (AMD EPYC).", "r²SCAN+rVV10 single points in our DFT code, with a search for lower electronic states and Bader charges (96 atoms): 251 s on 16 vCPUs (AMD EPYC).", "the phases, bands and saddle relaxed again in r²SCAN, in our DFT code, with steps from PET-MAD (96 atoms): 721 s on 8 vCPUs (AMD EPYC).", "r²SCAN single points in our DFT code, with a search for lower electronic states (96 atoms): 144 s on 16 vCPUs (AMD EPYC).", "the phases, bands and saddle relaxed again in PBEsol, in our DFT code, with steps from PET-MAD (96 atoms): 659 s on 8 vCPUs (AMD EPYC).", "PBEsol single points in our DFT code, with a search for lower electronic states (96 atoms): 59 s on 16 vCPUs (AMD EPYC).", "the phases, bands and saddle relaxed again in LDA, in our DFT code, with steps from PET-MAD (96 atoms): 355 s on 8 vCPUs (AMD EPYC).", "LDA single points in our DFT code, with a search for lower electronic states (96 atoms): 40 s on 16 vCPUs (AMD EPYC).", "HSE06 single points in our DFT code, with a search for lower electronic states (96 atoms): 32 s on one H200.", "r²SCAN+rVV10 single points in our DFT code, with a search for lower electronic states and Berry phases (96 atoms): 413 s on 16 vCPUs (AMD EPYC).", "r²SCAN single points in our DFT code, with a search for lower electronic states and Berry phases (96 atoms): 179 s on 16 vCPUs (AMD EPYC).", "PBEsol single points in our DFT code, with a search for lower electronic states and Berry phases (96 atoms): 59 s on 16 vCPUs (AMD EPYC).", "LDA single points in our DFT code, with a search for lower electronic states and Berry phases (96 atoms): 74 s on 16 vCPUs (AMD EPYC)."]}